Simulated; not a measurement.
{"series": "recombinative desorption, as the cover of the other sites changes (reaction: H* + H* → H₂(g); crystal: Si; face: (001)-2×1; strain: strained by +1.5% in its plane; at neighbouring atoms of two dimers in one row (Si–H and Si–H))", "what_changes": "the cover of the other sites", "about": "These values are gathered from the members' own records, and the series may have further members that aren't given here. A pair of members is compared in the methods that have both. The methods disagree on it if two put it in opposite orders, each by more than any stated margin, and it's otherwise too close to tell if one is within that margin. Signs are counted likewise. A percentage is null where the mean size is within the margin. Agreement between methods doesn't show that they're right.", "quantities": [{"quantity": "the barrier from the lowest earlier minimum on the surface to the saddle, in eV", "methods_and_checks": ["Plane-wave PAW DFT on slabs in the DFT code, with no zero-point terms. A learned potential proposed the structures, r²SCAN+rVV10 converged them, and any other method is a single point on those. This sort of step missed our check against measurements. Against 6 measured barriers to the desorption of H₂ from Si, Ge and diamond, and of HCl and HBr from Ge, with zero-point terms added and the lowest of our mechanisms for each, r²SCAN+rVV10 was off by 0.33 eV on average (15% of their mean size), and too high in 4. On the same structures the error was 0.34 eV (15%) in HSE06-D3(BJ), 0.43 eV (19%) in rev-vdW-DF2, 0.49 eV (21%) in RPBE. Of 8 differences over 0.3 eV between those cases, r²SCAN+rVV10 had the right sign in 8, and was off by 0.63 eV (39%) on average. Most of the references rest on desorption peaks with an assumed prefactor, and are uncertain by about 15%. The largest misses, on diamond, are each for one mechanism. RPBE has no dispersion term, so can put a state that dispersion binds, as it does a large adsorbed molecule, far too high. The methods' agreement is therefore also counted without it."], "members": [{"member": "H", "r²SCAN+rVV10": 2.34, "HSE06-D3(BJ)": 2.32, "rev-vdW-DF2": 2.09, "RPBE": 2.13, "ωB97M-V": 2.86}, {"member": "none", "note": "Its own record lists a doubt. In one of its states a bare dimer is flat, and the methods disagree on what that costs.", "r²SCAN+rVV10": 2.26, "HSE06-D3(BJ)": 2.24, "rev-vdW-DF2": 2.01, "RPBE": 2.06}], "agreement": {"margin": 0.03, "all methods but RPBE": {"on_each_member's_sign": {"agree": 2, "disagree": 0}, "on_each_pair's_order": {"agree": 1, "disagree": 0}}, "all methods": {"on_each_member's_sign": {"agree": 2, "disagree": 0}, "on_each_pair's_order": {"agree": 1, "disagree": 0}}, "HSE06-D3(BJ) against r²SCAN+rVV10": {"on_each_member's_sign": {"agree": 2, "disagree": 0}, "on_each_pair's_order": {"agree": 1, "disagree": 0}, "mean_difference": -0.02, "mean_absolute_difference_as_percent_of_the_mean_size": 0.9, "mean_absolute_difference_in_changes_between_members_as_percent_of_their_mean_size": 0.0}, "rev-vdW-DF2 against r²SCAN+rVV10": {"on_each_member's_sign": {"agree": 2, "disagree": 0}, "on_each_pair's_order": {"agree": 1, "disagree": 0}, "mean_difference": -0.25, "mean_absolute_difference_as_percent_of_the_mean_size": 10.9, "mean_absolute_difference_in_changes_between_members_as_percent_of_their_mean_size": 0.0}, "RPBE against r²SCAN+rVV10": {"on_each_member's_sign": {"agree": 2, "disagree": 0}, "on_each_pair's_order": {"agree": 1, "disagree": 0}, "mean_difference": -0.205, "mean_absolute_difference_as_percent_of_the_mean_size": 8.9, "mean_absolute_difference_in_changes_between_members_as_percent_of_their_mean_size": 12.5}}}, {"quantity": "the largest rise on the whole way from the reactants to the products, any desorption included, in eV", "methods_and_checks": ["Plane-wave PAW DFT on slabs in the DFT code, with no zero-point terms. A learned potential proposed the structures, r²SCAN+rVV10 converged them, and any other method is a single point on those. This sort of step missed our check against measurements. Against 6 measured barriers to the desorption of H₂ from Si, Ge and diamond, and of HCl and HBr from Ge, with zero-point terms added and the lowest of our mechanisms for each, r²SCAN+rVV10 was off by 0.33 eV on average (15% of their mean size), and too high in 4. On the same structures the error was 0.34 eV (15%) in HSE06-D3(BJ), 0.43 eV (19%) in rev-vdW-DF2, 0.49 eV (21%) in RPBE. Of 8 differences over 0.3 eV between those cases, r²SCAN+rVV10 had the right sign in 8, and was off by 0.63 eV (39%) on average. Most of the references rest on desorption peaks with an assumed prefactor, and are uncertain by about 15%. The largest misses, on diamond, are each for one mechanism. RPBE has no dispersion term, so can put a state that dispersion binds, as it does a large adsorbed molecule, far too high. The methods' agreement is therefore also counted without it."], "members": [{"member": "H", "r²SCAN+rVV10": 2.34, "HSE06-D3(BJ)": 2.32, "rev-vdW-DF2": 2.22, "RPBE": 2.13, "ωB97M-V": 2.86}, {"member": "none", "note": "Its own record lists a doubt. In one of its states a bare dimer is flat, and the methods disagree on what that costs.", "r²SCAN+rVV10": 2.26, "HSE06-D3(BJ)": 2.24, "rev-vdW-DF2": 2.01, "RPBE": 2.06}], "agreement": {"margin": 0.03, "all methods but RPBE": {"on_each_member's_sign": {"agree": 2, "disagree": 0}, "on_each_pair's_order": {"agree": 1, "disagree": 0}}, "all methods": {"on_each_member's_sign": {"agree": 2, "disagree": 0}, "on_each_pair's_order": {"agree": 1, "disagree": 0}}, "HSE06-D3(BJ) against r²SCAN+rVV10": {"on_each_member's_sign": {"agree": 2, "disagree": 0}, "on_each_pair's_order": {"agree": 1, "disagree": 0}, "mean_difference": -0.02, "mean_absolute_difference_as_percent_of_the_mean_size": 0.9, "mean_absolute_difference_in_changes_between_members_as_percent_of_their_mean_size": 0.0}, "rev-vdW-DF2 against r²SCAN+rVV10": {"on_each_member's_sign": {"agree": 2, "disagree": 0}, "on_each_pair's_order": {"agree": 1, "disagree": 0}, "mean_difference": -0.185, "mean_absolute_difference_as_percent_of_the_mean_size": 8.0, "mean_absolute_difference_in_changes_between_members_as_percent_of_their_mean_size": 162.5}, "RPBE against r²SCAN+rVV10": {"on_each_member's_sign": {"agree": 2, "disagree": 0}, "on_each_pair's_order": {"agree": 1, "disagree": 0}, "mean_difference": -0.205, "mean_absolute_difference_as_percent_of_the_mean_size": 8.9, "mean_absolute_difference_in_changes_between_members_as_percent_of_their_mean_size": 12.5}}}, {"quantity": "the reaction energy, in eV", "methods_and_checks": ["Plane-wave PAW DFT on slabs in the DFT code, with no zero-point terms. A learned potential proposed the structures, r²SCAN+rVV10 converged them, and any other method is a single point on those. This sort of step missed our check against measurements. Against 6 measured barriers to the desorption of H₂ from Si, Ge and diamond, and of HCl and HBr from Ge, with zero-point terms added and the lowest of our mechanisms for each, r²SCAN+rVV10 was off by 0.33 eV on average (15% of their mean size), and too high in 4. On the same structures the error was 0.34 eV (15%) in HSE06-D3(BJ), 0.43 eV (19%) in rev-vdW-DF2, 0.49 eV (21%) in RPBE. Of 8 differences over 0.3 eV between those cases, r²SCAN+rVV10 had the right sign in 8, and was off by 0.63 eV (39%) on average. Most of the references rest on desorption peaks with an assumed prefactor, and are uncertain by about 15%. The largest misses, on diamond, are each for one mechanism. RPBE has no dispersion term, so can put a state that dispersion binds, as it does a large adsorbed molecule, far too high. The methods' agreement is therefore also counted without it."], "members": [{"member": "H", "r²SCAN+rVV10": 2.29, "HSE06-D3(BJ)": 2.31, "rev-vdW-DF2": 2.22, "RPBE": 2.07, "ωB97M-V": 2.69}, {"member": "none", "note": "Its own record lists a doubt. In one of its states a bare dimer is flat, and the methods disagree on what that costs.", "r²SCAN+rVV10": 2.05, "HSE06-D3(BJ)": 1.93, "rev-vdW-DF2": 1.58, "RPBE": 1.46}], "agreement": {"margin": 0.03, "all methods but RPBE": {"on_each_member's_sign": {"agree": 2, "disagree": 0}, "on_each_pair's_order": {"agree": 1, "disagree": 0}}, "all methods": {"on_each_member's_sign": {"agree": 2, "disagree": 0}, "on_each_pair's_order": {"agree": 1, "disagree": 0}}, "HSE06-D3(BJ) against r²SCAN+rVV10": {"on_each_member's_sign": {"agree": 2, "disagree": 0}, "on_each_pair's_order": {"agree": 1, "disagree": 0}, "mean_difference": -0.05, "mean_absolute_difference_as_percent_of_the_mean_size": 3.2, "mean_absolute_difference_in_changes_between_members_as_percent_of_their_mean_size": 58.3}, "rev-vdW-DF2 against r²SCAN+rVV10": {"on_each_member's_sign": {"agree": 2, "disagree": 0}, "on_each_pair's_order": {"agree": 1, "disagree": 0}, "mean_difference": -0.27, "mean_absolute_difference_as_percent_of_the_mean_size": 12.4, "mean_absolute_difference_in_changes_between_members_as_percent_of_their_mean_size": 166.7}, "RPBE against r²SCAN+rVV10": {"on_each_member's_sign": {"agree": 2, "disagree": 0}, "on_each_pair's_order": {"agree": 1, "disagree": 0}, "mean_difference": -0.405, "mean_absolute_difference_as_percent_of_the_mean_size": 18.7, "mean_absolute_difference_in_changes_between_members_as_percent_of_their_mean_size": 154.2}}}]}